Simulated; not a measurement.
{"series": "Monolayers with Re on the site of a cation beside H as an adatom", "what_changes": "the host", "about": "These values are gathered from the members' own records, and the series may have further members that aren't given here. A pair of members is compared in the methods that have both. The methods disagree on it if two put it in opposite orders, each by more than any stated margin, and it's otherwise too close to tell if one is within that margin. Signs are counted likewise. A percentage is null where the mean size is within the margin. Agreement between methods doesn't show that they're right.", "quantities": [{"quantity": "the neutral defect's formation energy, with every element from its own phase, in eV", "methods_and_checks": ["Plane-wave DFT, of single defects or pairs in free-standing monolayers, in cells of 72 to 252 sites at Γ, with no spin–orbit coupling. Each charge's lowest shape and spin was searched for, and charged cells are corrected to a lone defect. HSE06, r²SCAN+rVV10 and rev-vdW-DF2 are relaxed on their own lattices. The screened hybrid, whose exact exchange follows the sheet's screening, is a single point on HSE06's structure. X_Y is X on a site of Y, v a vacancy, ad an adatom and i an interstitial. The levels missed their lab check, by about 15% of the gap against 12 that were measured on substrates, and ordered those no better than chance. HSE06's type of doping was right in 24 of 26 cases. No formation energy was checked against a measurement."], "members": [{"member": "Re_Mo–H_ad in MoS₂", "note": "Its reservoir is a metal that HSE06 suits poorly.", "HSE06": 2.64, "r²SCAN+rVV10": 2.74, "rev-vdW-DF2": 2.65}, {"member": "Re_W–H_ad in WSe₂", "note": "Its reservoir is a metal that HSE06 suits poorly. At the charge 0 the same atoms were 0.4 eV lower as another defect, in HSE06, which isn't counted.", "HSE06": 2.51, "r²SCAN+rVV10": 2.56, "rev-vdW-DF2": 2.48}, {"member": "Re_Mo–H_ad in MoSe₂", "note": "Its reservoir is a metal that HSE06 suits poorly. At the charge 0 the same atoms were 0.2 eV lower as another defect, in HSE06, which isn't counted.", "HSE06": 2.81, "r²SCAN+rVV10": 2.91, "rev-vdW-DF2": 2.78}, {"member": "Re_Mo–H_ad in MoTe₂", "note": "Its reservoir is a metal that HSE06 suits poorly. At the charge 0 the same atoms were 1.0 eV lower as another defect, in HSE06, which isn't counted.", "HSE06": 2.68, "r²SCAN+rVV10": 2.83, "rev-vdW-DF2": 2.94}, {"member": "Re_B–H_ad in h-BN", "note": "Its reservoir is a metal that HSE06 suits poorly. The defect bends or strains the whole cell, so its energies depend on the cell's size, and a substrate would change them.", "HSE06": 7.45, "r²SCAN+rVV10": 7.7, "rev-vdW-DF2": 7.64}, {"member": "Re_Zr–H_ad in ZrS₂", "note": "Its reservoir is a metal that HSE06 suits poorly.", "HSE06": 5.03, "r²SCAN+rVV10": 5.31, "rev-vdW-DF2": 4.99}, {"member": "Re_Hf–H_ad in HfSe₂", "note": "Its reservoir is a metal that HSE06 suits poorly.", "HSE06": 4.81, "r²SCAN+rVV10": 5.02, "rev-vdW-DF2": 4.75}, {"member": "Re_Zr–H_ad in ZrSe₂", "note": "Its reservoir is a metal that HSE06 suits poorly.", "HSE06": 4.94, "r²SCAN+rVV10": 5.18, "rev-vdW-DF2": 4.89}, {"member": "Re_Pt–H_ad in PtSe₂", "note": "Its reservoir is a metal that HSE06 suits poorly.", "HSE06": 1.62, "r²SCAN+rVV10": 1.59, "rev-vdW-DF2": 1.76}], "agreement": {"margin": 0.1, "all methods": {"on_each_member's_sign": {"agree": 9, "disagree": 0}, "on_each_pair's_order": {"agree": 33, "disagree": 1, "too_close_to_tell": 2}}, "r²SCAN+rVV10 against HSE06": {"on_each_member's_sign": {"agree": 9, "disagree": 0}, "on_each_pair's_order": {"agree": 33, "disagree": 0, "too_close_to_tell": 3}, "mean_difference": 0.15, "mean_absolute_difference_as_percent_of_the_mean_size": 4.1, "mean_absolute_difference_in_changes_between_members_as_percent_of_their_mean_size": 5.9}, "rev-vdW-DF2 against HSE06": {"on_each_member's_sign": {"agree": 9, "disagree": 0}, "on_each_pair's_order": {"agree": 33, "disagree": 1, "too_close_to_tell": 2}, "mean_difference": 0.0433, "mean_absolute_difference_as_percent_of_the_mean_size": 2.3, "mean_absolute_difference_in_changes_between_members_as_percent_of_their_mean_size": 6.4}}}, {"quantity": "the (+1/0) level, in eV above the middle of each method's own gap", "methods_and_checks": ["Plane-wave DFT, of single defects or pairs in free-standing monolayers, in cells of 72 to 252 sites at Γ, with no spin–orbit coupling. Each charge's lowest shape and spin was searched for, and charged cells are corrected to a lone defect. HSE06, r²SCAN+rVV10 and rev-vdW-DF2 are relaxed on their own lattices. The screened hybrid, whose exact exchange follows the sheet's screening, is a single point on HSE06's structure. X_Y is X on a site of Y, v a vacancy, ad an adatom and i an interstitial. The levels missed their lab check, by about 15% of the gap against 12 that were measured on substrates, and ordered those no better than chance. HSE06's type of doping was right in 24 of 26 cases. No formation energy was checked against a measurement."], "members": [{"member": "Re_Mo–H_ad in MoS₂", "note": "HSE06's gap is 2.22 eV.", "HSE06": -0.37, "screened hybrid": -0.34, "r²SCAN+rVV10": -0.36, "rev-vdW-DF2": -0.48}, {"member": "Re_W–H_ad in WSe₂", "note": "HSE06's gap is 2.08 eV. At the charge +1 the same atoms were 0.7 eV lower as another defect, in r²SCAN+rVV10's rough search, which isn't counted. At the charge 0 the same atoms were 0.4 eV lower as another defect, in HSE06, which isn't counted.", "HSE06": -0.65, "screened hybrid": -0.59, "r²SCAN+rVV10": -0.59, "rev-vdW-DF2": -0.7}, {"member": "Re_Mo–H_ad in MoSe₂", "note": "HSE06's gap is 1.98 eV. At the charge +1 the same atoms were 0.6 eV lower as another defect, in r²SCAN+rVV10's rough search, which isn't counted. At the charge 0 the same atoms were 0.2 eV lower as another defect, in HSE06, which isn't counted.", "HSE06": -0.44, "screened hybrid": -0.4, "r²SCAN+rVV10": -0.4, "rev-vdW-DF2": -0.53}, {"member": "Re_Mo–H_ad in MoTe₂", "note": "HSE06's gap is 1.57 eV. At the charge +1 the same atoms were 0.9 eV lower as another defect, in r²SCAN+rVV10's rough search, which isn't counted. At the charge 0 the same atoms were 1.0 eV lower as another defect, in HSE06, which isn't counted.", "HSE06": -0.08, "screened hybrid": 0.01, "r²SCAN+rVV10": 0.0, "rev-vdW-DF2": 0.08}, {"member": "Re_B–H_ad in h-BN", "note": "HSE06's gap is 5.67 eV.", "HSE06": -1.21, "screened hybrid": -0.98, "r²SCAN+rVV10": -1.31, "rev-vdW-DF2": -1.19}, {"member": "Re_Zr–H_ad in ZrS₂", "note": "HSE06's gap is 2.05 eV.", "HSE06": 0.31, "screened hybrid": 0.29, "r²SCAN+rVV10": 0.24, "rev-vdW-DF2": -0.02}, {"member": "Re_Hf–H_ad in HfSe₂", "note": "HSE06's gap is 1.36 eV.", "HSE06": -0.35, "screened hybrid": -0.4, "r²SCAN+rVV10": -0.46, "rev-vdW-DF2": -0.56}, {"member": "Re_Zr–H_ad in ZrSe₂", "note": "HSE06's gap is 1.21 eV.", "HSE06": -0.11, "screened hybrid": -0.16, "r²SCAN+rVV10": -0.19, "rev-vdW-DF2": -0.3}, {"member": "Re_Pt–H_ad in PtSe₂", "note": "HSE06's gap is 1.98 eV.", "HSE06": -0.78, "screened hybrid": -0.77, "r²SCAN+rVV10": -0.83, "rev-vdW-DF2": -0.97}], "agreement": {"margin": 0.1, "all methods": {"on_each_member's_sign": {"agree": 7, "disagree": 0, "too_close_to_tell": 2}, "on_each_pair's_order": {"agree": 31, "disagree": 0, "too_close_to_tell": 5}}, "screened hybrid against HSE06": {"on_each_member's_sign": {"agree": 8, "disagree": 0, "too_close_to_tell": 1}, "on_each_pair's_order": {"agree": 32, "disagree": 0, "too_close_to_tell": 4}, "mean_difference": 0.0378, "mean_absolute_difference_as_percent_of_the_mean_size": 13.5, "mean_absolute_difference_in_changes_between_members_as_percent_of_their_mean_size": 18.5}, "r²SCAN+rVV10 against HSE06": {"on_each_member's_sign": {"agree": 8, "disagree": 0, "too_close_to_tell": 1}, "on_each_pair's_order": {"agree": 32, "disagree": 0, "too_close_to_tell": 4}, "mean_difference": -0.0244, "mean_absolute_difference_as_percent_of_the_mean_size": 14.0, "mean_absolute_difference_in_changes_between_members_as_percent_of_their_mean_size": 16.7}, "rev-vdW-DF2 against HSE06": {"on_each_member's_sign": {"agree": 7, "disagree": 0, "too_close_to_tell": 2}, "on_each_pair's_order": {"agree": 31, "disagree": 0, "too_close_to_tell": 5}, "mean_difference": -0.11, "mean_absolute_difference_as_percent_of_the_mean_size": 31.4, "mean_absolute_difference_in_changes_between_members_as_percent_of_their_mean_size": 32.4}}}, {"quantity": "the (0/-1) level, in eV above the middle of each method's own gap", "methods_and_checks": ["Plane-wave DFT, of single defects or pairs in free-standing monolayers, in cells of 72 to 252 sites at Γ, with no spin–orbit coupling. Each charge's lowest shape and spin was searched for, and charged cells are corrected to a lone defect. HSE06, r²SCAN+rVV10 and rev-vdW-DF2 are relaxed on their own lattices. The screened hybrid, whose exact exchange follows the sheet's screening, is a single point on HSE06's structure. X_Y is X on a site of Y, v a vacancy, ad an adatom and i an interstitial. The levels missed their lab check, by about 15% of the gap against 12 that were measured on substrates, and ordered those no better than chance. HSE06's type of doping was right in 24 of 26 cases. No formation energy was checked against a measurement."], "members": [{"member": "Re_Mo–H_ad in MoS₂", "note": "No such level was found in or near the gap."}, {"member": "Re_W–H_ad in WSe₂", "note": "HSE06's gap is 2.08 eV. At the charge 0 the same atoms were 0.4 eV lower as another defect, in HSE06, which isn't counted. At the charge -1 the same atoms were 0.4 eV lower as another defect, in r²SCAN+rVV10's rough search, which isn't counted.", "HSE06": 1.17, "screened hybrid": 1.17, "r²SCAN+rVV10": 1.13, "rev-vdW-DF2": 1.08}, {"member": "Re_Mo–H_ad in MoSe₂", "note": "HSE06's gap is 1.98 eV. In HSE06 and the screened hybrid the perfect sheet's own level for trapped electrons is deeper than this one or within 0.2 eV of it, so in this step the defect holds them little better, if at all. At the charge -1 the carrier is lower when spread over the cell in HSE06 and r²SCAN+rVV10, where a higher state that holds it is counted. At the charge 0 the same atoms were 0.2 eV lower as another defect, in HSE06, which isn't counted.", "HSE06": 1.3, "screened hybrid": 1.31, "r²SCAN+rVV10": 1.27, "rev-vdW-DF2": 1.22}, {"member": "Re_Mo–H_ad in MoTe₂", "note": "HSE06's gap is 1.57 eV. At the charge 0 the same atoms were 1.0 eV lower as another defect, in HSE06, which isn't counted. At the charge -1 the same atoms were 0.7 eV lower as another defect, in r²SCAN+rVV10's rough search, which isn't counted.", "HSE06": 0.49, "screened hybrid": 0.56, "r²SCAN+rVV10": 0.52, "rev-vdW-DF2": 0.47}, {"member": "Re_B–H_ad in h-BN", "note": "HSE06's gap is 5.67 eV.", "HSE06": 1.93, "screened hybrid": 2.21, "r²SCAN+rVV10": 1.71, "rev-vdW-DF2": 1.68}, {"member": "Re_Zr–H_ad in ZrS₂", "note": "HSE06's gap is 2.05 eV.", "HSE06": 0.69, "screened hybrid": 0.66, "r²SCAN+rVV10": 0.6, "rev-vdW-DF2": 0.36}, {"member": "Re_Hf–H_ad in HfSe₂", "note": "HSE06's gap is 1.36 eV.", "HSE06": 0.32, "screened hybrid": 0.32, "r²SCAN+rVV10": 0.26, "rev-vdW-DF2": 0.04}, {"member": "Re_Zr–H_ad in ZrSe₂", "note": "HSE06's gap is 1.21 eV.", "HSE06": 0.38, "screened hybrid": 0.38, "r²SCAN+rVV10": 0.35, "rev-vdW-DF2": 0.09}, {"member": "Re_Pt–H_ad in PtSe₂", "note": "HSE06's gap is 1.98 eV.", "HSE06": 0.68, "screened hybrid": 0.74, "r²SCAN+rVV10": 0.68, "rev-vdW-DF2": 0.56}], "agreement": {"margin": 0.1, "all methods": {"on_each_member's_sign": {"agree": 6, "disagree": 0, "too_close_to_tell": 2}, "on_each_pair's_order": {"agree": 24, "disagree": 1, "too_close_to_tell": 3}}, "screened hybrid against HSE06": {"on_each_member's_sign": {"agree": 8, "disagree": 0}, "on_each_pair's_order": {"agree": 25, "disagree": 0, "too_close_to_tell": 3}, "mean_difference": 0.0488, "mean_absolute_difference_as_percent_of_the_mean_size": 6.5, "mean_absolute_difference_in_changes_between_members_as_percent_of_their_mean_size": 15.1}, "r²SCAN+rVV10 against HSE06": {"on_each_member's_sign": {"agree": 8, "disagree": 0}, "on_each_pair's_order": {"agree": 25, "disagree": 0, "too_close_to_tell": 3}, "mean_difference": -0.055, "mean_absolute_difference_as_percent_of_the_mean_size": 7.2, "mean_absolute_difference_in_changes_between_members_as_percent_of_their_mean_size": 12.8}, "rev-vdW-DF2 against HSE06": {"on_each_member's_sign": {"agree": 6, "disagree": 0, "too_close_to_tell": 2}, "on_each_pair's_order": {"agree": 24, "disagree": 1, "too_close_to_tell": 3}, "mean_difference": -0.182, "mean_absolute_difference_as_percent_of_the_mean_size": 21.0, "mean_absolute_difference_in_changes_between_members_as_percent_of_their_mean_size": 21.9}}}]}